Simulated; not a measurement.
{"material": "Ru(0001) on Si-ended W₅Si₃(110) (W₅Si₃ structure)", "family": "metal films on ceramics with which they would react", "design": {"metal": "Ru(0001)", "substrate": "W5Si3(110):Si"}, "interface": "Ru(0001) on Si-ended W₅Si₃(110) (W₅Si₃ structure)", "metal_structure": "hcp", "model": "A clean film on a clean face, at 0 K. It is strained to a common cell with at least six of its atoms to a layer, and never to a smaller one or a multiple of that, even where the two lattices match, so it usually meets the face at many different sites. The work of adhesion is the work to part them, or twice the metal's surface energy if that is less. The contact angle follows from it by the Young–Dupré equation.", "method": "r²SCAN+rVV10 with PAW at 450 eV, in the DFT code. The learned potential PET-MAD searched for the face's reconstruction and the film's placing, and DFT relaxed the lowest that it found, with the ceramic's lower half held and the film's outer layers rigid. There is no dipole correction. Each material's crystal and surface energy, and an insulator's band edges, were calculated once beforehand, and aren't among this design's timed runs.", "check_against_measurements": {"summary": "This method failed its check. On 45 pairs that would react, changes in the work of adhesion were 1.3 J/m² from those of liquid drops, mostly read at second hand, where 0.45 was allowed and predicting none gives 0.94. Under half of the large changes had the right sign. The drops' works were divided by 0.78, for temperature. A real drop lies on the products of its reaction, while this film lies on the unreacted crystal. The angle was not scored, and the height and any barrier are unchecked.", "properties": {}}, "warnings": ["This face's ending names its highest atoms, or an ionic crystal's highest cation, which needn't make up its whole outer plane."], "work_of_adhesion_J_per_m2": 4.56, "work_to_part_J_per_m2": 4.56, "work_to_part_before_sides_relax_J_per_m2": 5.26, "work_to_part_by_PET_MAD_J_per_m2": 3.44, "given_back_as_sides_relax_J_per_m2": {"film": 0.49, "ceramic": 0.21}, "contact_angle_degrees": 66, "metal_surface_energy_J_per_m2": 3.24, "ceramic_surface_energy_mean_of_both_faces_J_per_m2": 2.75, "first_layer_above_highest_ceramic_atom_angstrom": 1.66, "first_layer_to_nearest_ceramic_atom": {"Ru–W": {"least_angstrom": 2.64, "mean_angstrom": 3.04, "film_atoms": 16, "film_atoms_near_the_least": 9, "near_means_within_angstrom": 0.35}, "Ru–Si": {"least_angstrom": 2.29, "mean_angstrom": 2.43, "film_atoms": 16, "film_atoms_near_the_least": 16, "near_means_within_angstrom": 0.35}}, "in_the_top_angstrom_of_a_cell_of_the_bare_face": "3 Si", "area_angstrom2": 100.4, "film_principal_strains": [0.0132, -0.0157], "angle_as_laid_between_film_shortest_in_plane_bond_and_face_shortest_repeat_degrees": 9.2, "k_mesh": [4, 2, 1], "crystals": ["W₅Si₃ is indexed in I4/mcm, with a = 9.601 Å, c = 4.930 Å, as DFT relaxed it. It started from the Materials Project's entry mp-31219, which PET-MAD relaxed first."], "structure_relaxed_by_PET_MAD": {"cell_angstrom": [[-5.54, 4.634, 0.0], [-10.588, -9.269, 0.0], [0.0, 0.0, 31.688]], "elements": ["W", "W", "W", "W", "W", "W", "Si", "Si", "Si", "W", "W", "W", "W", "W", "W", "Si", "Si", "Si", "Si", "Si", "Si", "W", "W", "W", "W", "W", "W", "W", "W", "W", "W", "W", "W", "Si", "Si", "Si", "W", "W", "W", "W", "W", "W", "Si", "Si", "Si", "Si", "Si", "Si", "W", "W", "W", "W", "W", "W", "Si", "Si", "Si", "W", "W", "W", "W", "W", "W", "Si", "Si", "Si", "Si", "Si", "Si", "W", "W", "W", "W", "W", "W", "W", "W", "W", "W", "W", "W", "Si", "Si", "Si", "W", "W", "W", "W", "W", "W", "Si", "Si", "Si", "Si", "Si", "Si", "Ru", "Ru", "Ru", "Ru", "Ru", "Ru", "Ru", "Ru", "Ru", "Ru", "Ru", "Ru", "Ru", "Ru", "Ru", "Ru", "Ru", "Ru", "Ru", "Ru", "Ru", "Ru", "Ru", "Ru", "Ru", "Ru", "Ru", "Ru", "Ru", "Ru", "Ru", "Ru", "Ru", "Ru", "Ru", "Ru", "Ru", "Ru", "Ru", "Ru", "Ru", "Ru", "Ru", "Ru", "Ru", "Ru", "Ru", "Ru", "Ru", "Ru", "Ru", "Ru", "Ru", "Ru", "Ru", "Ru", "Ru", "Ru", "Ru", "Ru", "Ru", "Ru", "Ru", "Ru"], "positions_angstrom": [[-6.928, -5.353, 5.769], [-14.151, -5.353, 5.769], [-5.246, -0.719, 5.769], [-10.044, -1.599, 5.77], [-11.727, -6.233, 5.77], [-2.821, -1.599, 5.77], [-12.096, -3.477, 5.5], [-3.191, 1.157, 5.5], [-4.874, -3.477, 5.5], [-9.829, -4.3, 6.568], [-0.924, 0.335, 6.568], [-8.146, 0.335, 6.568], [-8.822, -7.289, 6.569], [-5.456, 1.98, 6.569], [-7.139, -2.654, 6.569], [-7.876, -5.01, 7.984], [-15.098, -5.01, 7.984], [-6.193, -0.375, 7.984], [-9.092, -1.943, 7.984], [-10.774, -6.577, 7.984], [-7.409, 2.692, 7.984], [-11.676, -2.325, 7.965], [-2.771, 2.309, 7.965], [-4.454, -2.325, 7.965], [-12.513, -4.625, 7.967], [-3.608, 0.009, 7.967], [-5.29, -4.625, 7.967], [-8.794, -7.298, 9.3], [-5.428, 1.971, 9.3], [-7.111, -2.663, 9.3], [-9.858, -4.288, 9.299], [-0.952, 0.346, 9.299], [-8.175, 0.346, 9.299], [-12.095, -3.475, 10.248], [-3.19, 1.16, 10.248], [-4.873, -3.475, 10.248], [-9.967, -1.626, 10.334], [-11.65, -6.26, 10.334], [-2.744, -1.626, 10.334], [-7.002, -5.326, 10.335], [-14.224, -5.326, 10.335], [-5.319, -0.691, 10.335], [-7.643, -1.159, 11.352], [-9.326, -5.793, 11.352], [-5.96, 3.476, 11.352], [-8.485, -3.476, 11.352], [-10.168, -8.11, 11.352], [-6.802, 1.159, 11.352], [-13.379, -3.005, 12.377], [-4.457, 1.619, 12.366], [-6.15, -3.014, 12.376], [-10.824, -3.932, 12.376], [-1.903, 0.7, 12.363], [-9.137, 0.688, 12.373], [-11.266, -1.153, 12.492], [-12.939, -5.804, 12.499], [-4.027, -1.18, 12.482], [-9.014, -1.969, 13.38], [-10.691, -6.59, 13.378], [-7.306, 2.629, 13.366], [-7.982, -4.955, 13.39], [-15.177, -4.984, 13.363], [-6.269, -0.356, 13.372], [-8.734, -7.315, 14.777], [-5.289, 1.906, 14.772], [-7.028, -2.68, 14.787], [-9.987, -4.226, 14.79], [-1.022, 0.374, 14.728], [-8.252, 0.342, 14.776], [-12.539, -4.619, 14.821], [-3.567, -0.031, 14.765], [-10.851, 0.001, 14.812], [-11.72, -2.289, 14.799], [-13.333, -6.957, 14.854], [-4.43, -2.329, 14.809], [-7.95, -4.96, 16.09], [-15.141, -5.033, 16.039], [-6.13, -0.372, 16.102], [-9.127, -1.952, 16.119], [-10.777, -6.53, 16.09], [-7.336, 2.613, 16.057], [-11.366, -1.132, 17.409], [-12.981, -5.673, 17.344], [-3.921, -1.218, 17.4], [-10.902, -3.763, 17.242], [-1.862, 0.535, 17.108], [-9.186, 0.645, 17.177], [-13.438, -2.946, 17.193], [-4.349, 1.448, 17.222], [-6.061, -2.996, 17.19], [-8.396, -3.43, 18.068], [-10.205, -8.117, 17.999], [-6.855, 1.129, 18.034], [-7.594, -1.151, 18.016], [-9.439, -5.641, 18.078], [-5.83, 3.314, 18.03], [-6.899, -2.421, 19.837], [-9.67, -2.359, 19.767], [-10.914, -4.702, 19.827], [-12.285, -6.958, 19.241], [-11.008, -0.019, 19.52], [-12.268, -2.396, 19.592], [-13.607, -4.689, 19.748], [-14.975, -6.945, 19.81], [-16.242, -9.269, 19.78], [-13.709, -0.103, 19.972], [-14.972, -2.407, 19.915], [-16.482, -4.615, 19.918], [-17.688, -6.914, 19.99], [-8.41, 0.055, 19.841], [-19.183, -4.576, 19.524], [-20.39, -6.988, 19.517], [-6.955, -0.793, 21.907], [-9.694, -0.788, 21.9], [-10.964, -3.113, 21.886], [-12.284, -5.452, 21.873], [-11.057, 1.518, 21.907], [-12.293, -0.828, 21.903], [-13.593, -3.127, 21.903], [-14.961, -5.397, 21.903], [-16.237, -7.756, 21.91], [-8.267, -3.091, 21.93], [-15.114, -0.804, 21.966], [-16.409, -3.079, 21.973], [-17.739, -5.372, 22.004], [-19.027, -7.724, 21.966], [-13.518, -7.736, 21.816], [-20.379, -5.435, 21.874], [-6.911, -2.336, 24.06], [-9.619, -2.336, 24.06], [-10.912, -4.653, 24.06], [-12.205, -6.97, 24.06], [-11.035, -0.018, 24.06], [-12.328, -2.336, 24.06], [-13.62, -4.653, 24.06], [-14.913, -6.97, 24.06], [-16.206, -9.287, 24.06], [-13.743, -0.018, 24.06], [-15.036, -2.336, 24.06], [-16.329, -4.653, 24.06], [-17.622, -6.97, 24.06], [-8.326, -0.018, 24.06], [-19.037, -4.653, 24.06], [-20.33, -6.97, 24.06], [-6.952, -0.791, 26.188], [-9.66, -0.791, 26.188], [-10.953, -3.108, 26.188], [-12.246, -5.425, 26.188], [-11.076, 1.526, 26.188], [-12.369, -0.791, 26.188], [-13.662, -3.108, 26.188], [-14.954, -5.425, 26.188], [-16.247, -7.742, 26.188], [-8.245, -3.108, 26.188], [-15.077, -0.791, 26.188], [-16.37, -3.108, 26.188], [-17.663, -5.425, 26.188], [-18.956, -7.742, 26.188], [-13.539, -7.742, 26.188], [-20.371, -5.425, 26.188]]}, "structure_relaxed_by_DFT": {"cell_angstrom": [[-5.54, 4.634, 0.0], [-10.588, -9.269, 0.0], [0.0, 0.0, 31.688]], "elements": ["W", "W", "W", "W", "W", "W", "Si", "Si", "Si", "W", "W", "W", "W", "W", "W", "Si", "Si", "Si", "Si", "Si", "Si", "W", "W", "W", "W", "W", "W", "W", "W", "W", "W", "W", "W", "Si", "Si", "Si", "W", "W", "W", "W", "W", "W", "Si", "Si", "Si", "Si", "Si", "Si", "W", "W", "W", "W", "W", "W", "Si", "Si", "Si", "W", "W", "W", "W", "W", "W", "Si", "Si", "Si", "Si", "Si", "Si", "W", "W", "W", "W", "W", "W", "W", "W", "W", "W", "W", "W", "Si", "Si", "Si", "W", "W", "W", "W", "W", "W", "Si", "Si", "Si", "Si", "Si", "Si", "Ru", "Ru", "Ru", "Ru", "Ru", "Ru", "Ru", "Ru", "Ru", "Ru", "Ru", "Ru", "Ru", "Ru", "Ru", "Ru", "Ru", "Ru", "Ru", "Ru", "Ru", "Ru", "Ru", "Ru", "Ru", "Ru", "Ru", "Ru", "Ru", "Ru", "Ru", "Ru", "Ru", "Ru", "Ru", "Ru", "Ru", "Ru", "Ru", "Ru", "Ru", "Ru", "Ru", "Ru", "Ru", "Ru", "Ru", "Ru", "Ru", "Ru", "Ru", "Ru", "Ru", "Ru", "Ru", "Ru", "Ru", "Ru", "Ru", "Ru", "Ru", "Ru", "Ru", "Ru"], "positions_angstrom": [[-6.928, -5.353, 5.769], [-14.151, -5.353, 5.769], [-5.246, -0.719, 5.769], [-10.044, -1.599, 5.77], [-11.727, -6.233, 5.77], [-2.821, -1.599, 5.77], [-12.096, -3.477, 5.5], [-3.191, 1.157, 5.5], [-4.874, -3.477, 5.5], [-9.829, -4.3, 6.568], [-0.924, 0.335, 6.568], [-8.146, 0.335, 6.568], [-8.822, -7.289, 6.569], [-5.456, 1.98, 6.569], [-7.139, -2.654, 6.569], [-7.876, -5.01, 7.984], [-15.098, -5.01, 7.984], [-6.193, -0.375, 7.984], [-9.092, -1.943, 7.984], [-10.774, -6.577, 7.984], [-7.409, 2.692, 7.984], [-11.676, -2.325, 7.965], [-2.771, 2.309, 7.965], [-4.454, -2.325, 7.965], [-12.513, -4.625, 7.967], [-3.608, 0.009, 7.967], [-5.29, -4.625, 7.967], [-8.794, -7.298, 9.3], [-5.428, 1.971, 9.3], [-7.111, -2.663, 9.3], [-9.858, -4.288, 9.299], [-0.952, 0.346, 9.299], [-8.175, 0.346, 9.299], [-12.095, -3.475, 10.248], [-3.19, 1.16, 10.248], [-4.873, -3.475, 10.248], [-9.967, -1.626, 10.334], [-11.65, -6.26, 10.334], [-2.744, -1.626, 10.334], [-7.002, -5.326, 10.335], [-14.224, -5.326, 10.335], [-5.319, -0.691, 10.335], [-7.643, -1.159, 11.352], [-9.326, -5.793, 11.352], [-5.96, 3.476, 11.352], [-8.485, -3.476, 11.352], [-10.168, -8.11, 11.352], [-6.802, 1.159, 11.352], [-13.38, -3.015, 12.372], [-4.465, 1.622, 12.369], [-6.156, -3.011, 12.371], [-10.82, -3.938, 12.368], [-1.903, 0.697, 12.374], [-9.129, 0.691, 12.373], [-11.259, -1.152, 12.476], [-12.935, -5.794, 12.494], [-4.025, -1.168, 12.476], [-9.024, -1.975, 13.367], [-10.698, -6.597, 13.36], [-7.312, 2.65, 13.355], [-7.97, -4.968, 13.359], [-15.172, -4.985, 13.354], [-6.26, -0.346, 13.36], [-8.729, -7.316, 14.745], [-5.3, 1.916, 14.762], [-7.027, -2.671, 14.758], [-9.981, -4.229, 14.762], [-1.011, 0.375, 14.743], [-8.257, 0.347, 14.756], [-12.535, -4.629, 14.81], [-3.569, -0.028, 14.768], [-10.856, 0.004, 14.783], [-11.713, -2.29, 14.77], [-13.336, -6.956, 14.813], [-4.426, -2.323, 14.782], [-7.954, -4.956, 16.05], [-15.106, -5.045, 16.042], [-6.165, -0.361, 16.07], [-9.116, -1.96, 16.084], [-10.76, -6.533, 16.059], [-7.341, 2.64, 16.042], [-11.336, -1.142, 17.327], [-12.935, -5.796, 17.395], [-3.966, -1.191, 17.33], [-10.922, -3.806, 17.2], [-1.878, 0.643, 17.13], [-9.214, 0.658, 17.14], [-13.4, -2.962, 17.132], [-4.362, 1.464, 17.202], [-6.07, -2.991, 17.141], [-8.387, -3.444, 18.019], [-10.167, -8.11, 17.972], [-6.893, 1.136, 17.992], [-7.62, -1.151, 17.972], [-9.398, -5.658, 18.024], [-5.863, 3.341, 17.996], [-6.89, -2.398, 19.784], [-9.664, -2.322, 19.669], [-10.905, -4.669, 19.741], [-12.236, -6.958, 19.594], [-11.004, 0.002, 19.448], [-12.252, -2.378, 19.467], [-13.62, -4.655, 19.608], [-14.969, -6.929, 19.739], [-16.227, -9.245, 19.674], [-13.712, -0.084, 19.92], [-14.968, -2.375, 19.871], [-16.473, -4.6, 19.866], [-17.687, -6.892, 19.915], [-8.412, 0.072, 19.788], [-19.173, -4.559, 19.426], [-20.388, -6.975, 19.456], [-6.968, -0.772, 21.854], [-9.706, -0.772, 21.844], [-10.974, -3.085, 21.832], [-12.299, -5.412, 21.808], [-11.074, 1.528, 21.854], [-12.327, -0.807, 21.874], [-13.618, -3.11, 21.863], [-14.973, -5.382, 21.854], [-16.258, -7.738, 21.837], [-8.285, -3.075, 21.87], [-15.115, -0.775, 21.917], [-16.429, -3.059, 21.903], [-17.75, -5.374, 21.94], [-19.032, -7.702, 21.907], [-13.556, -7.734, 21.796], [-20.405, -5.416, 21.838], [-6.931, -2.316, 23.967], [-9.639, -2.316, 23.967], [-10.932, -4.633, 23.967], [-12.225, -6.951, 23.967], [-11.055, 0.001, 23.967], [-12.348, -2.316, 23.967], [-13.64, -4.633, 23.967], [-14.933, -6.951, 23.967], [-16.226, -9.268, 23.967], [-13.763, 0.001, 23.967], [-15.056, -2.316, 23.967], [-16.349, -4.633, 23.967], [-17.642, -6.951, 23.967], [-8.346, 0.001, 23.967], [-19.057, -4.633, 23.967], [-20.35, -6.951, 23.967], [-6.972, -0.772, 26.095], [-9.68, -0.772, 26.095], [-10.973, -3.089, 26.095], [-12.266, -5.406, 26.095], [-11.096, 1.546, 26.095], [-12.389, -0.772, 26.095], [-13.682, -3.089, 26.095], [-14.974, -5.406, 26.095], [-16.267, -7.723, 26.095], [-8.265, -3.089, 26.095], [-15.097, -0.772, 26.095], [-16.39, -3.089, 26.095], [-17.683, -5.406, 26.095], [-18.976, -7.723, 26.095], [-13.559, -7.723, 26.095], [-20.391, -5.406, 26.095]]}, "notes_on_the_results": {"warnings": ["By PET-MAD's energies of known phases, these two would react, by 0.23 eV an atom. This is their contact before any new phase has grown."]}, "run_times": ["search of a film's placings with PET-MAD (160 atoms): 95 s on 16 vCPUs (AMD EPYC).", "r²SCAN+rVV10 relaxation of a slab, 5 runs (64 to 160 atoms): 85 to 1,536 s each on 16 vCPUs (Intel Xeon)."]}